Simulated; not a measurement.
{"material": "amorphous SiO₂/largely crystalline HfO₂ with an oxide layer of 75% Na and 25% Ti", "family": "dipole layers between amorphous silica and largely crystalline hafnia", "design": {"dopant": "Ti", "codopant": "Na", "share": 75}, "added_cations_1e14_per_cm2": {"Na": 5.44, "Ti": 1.81}, "method": "Learned potentials made this structure. NEP89 quenched the two films, and PET-MAD relaxed them, and then, with every mass set to 25 u, melted the middle of the stack at 5000 K, held it at 3200 K for 4.5 ps, cooled it to 1400 K in 9 ps and then to 100 K, and relaxed it. r²SCAN at 500 eV (PAW, Γ point, dipole correction) then relaxed it for up to 12 steps, towards 0.12 eV/Å. Atoms tagged 0 stayed where the potentials put them, and those tagged 2 moved as one body. The undoped stacks' and crystalline oxides' values were calculated beforehand in the DFT code, with the same PAW files. A threshold shift is the vacuum step of a blank, which is the same stack with a layer of HfO₂, less this stack's.", "check_against_measurements": "This method missed its check: for six elements, differences between mean shifts were 0.32 V off, where 0.25 was allowed and predicting no change gives 0.44. That supports a large change's direction, and not its size. The other quantities are unchecked. No measured shift was compared for Na. Measured with Ti alone, in other stacks: about +0.25 V for 1 nm of its oxide (Maeng et al., Applied Physics Letters 96, 082905, 2010).", "limits": "There is no silicon channel, gate metal or fixed charge, and the layer was put at the interface by hand. The potentials have no explicit long-range electrostatics. PET-MAD's energies favour large dipoles more than r²SCAN's do, so it probably exaggerates differences between layers. The slab's free faces can set its gap. The melt's height is fixed by an assumed volume for each oxide, which the added thickness mostly repeats.", "note": "This is one small glass. Its step scatters from glass to glass by 0.6 to 1.2 V, depending on the layer, so only the mean of many is a prediction. A state's shares are as the DFT code divides it among the atoms, and another division would give other shares.", "zero_of_the_shifts": "The blank only adds HfO₂ to HfO₂, which should shift nothing, yet its vacuum step lies 0.26 ± 0.05 V from that of the stack with no layer, for an unknown cause. So the zero of these shifts is unsure by about that much, and those from the blank were mostly more negative than the measured ones.", "threshold_shift_of_all_cells_V": {"mean": -1.309, "standard_error": 0.075, "cells": 128, "mean_from_the_stack_with_no_layer": -1.045}, "r2SCAN": {"vacuum_step_hafnia_less_silica_eV": -0.154, "slab_gap_eV": 3.593, "highest_filled_state_shares": {"O": 0.96, "Si": 0.0, "Hf": 0.04, "Ti": 0.0, "Na": 0.0}, "lowest_empty_state_shares": {"O": 0.46, "Si": 0.0, "Hf": 0.54, "Ti": 0.01, "Na": 0.0}, "threshold_shift_V": -1.521, "largest_force_left_eV_per_angstrom": 0.11, "dopants": {"Na": {"effective_coordination_number": 3.75, "oxygen_bond_angstrom": 2.381, "share_of_its_oxygens_on_Si": 0.5, "share_of_its_oxygens_on_Hf": 0.6}, "Ti": {"effective_coordination_number": 3.96, "oxygen_bond_angstrom": 1.831, "share_of_its_oxygens_on_Si": 0.12, "share_of_its_oxygens_on_Hf": 0.88}}, "Si_O_Si_bridges": 44, "oxygens_on_one_Si": 8, "O_O_bonds": 0}, "structure_from_the_learned_potentials": {"cell_angstrom": [10.5, 10.5, 29.0], "elements": "O O O Si O O O Si Si Si O O O O Si O O O O O O O O O O Si Si O O O Si Si O Si O O Si O O O Si Si Si O Si O O Si O O O O O O O O Si O Si O O Si Si O Si O Si Si O Si O O O Hf O O Hf O O Hf O O O Hf O O Hf Hf Hf O O Hf Hf O O O Hf Hf O O O O O O O Hf O Hf Hf Hf O O O O O O O Hf O O Hf O O Hf O Hf O O O Hf Hf O Hf O O O O O O O O Hf Hf O O Ti Na Ti O Na Na O O Na O Na O Na O", "tags": "100111011010110110000010100110101110001000001010011100100010110000110111221221111112122221112211212222122111121212221111221121111111212112222121111111111111111", "positions_angstrom": [[0.433, 2.325, 13.476], [8.244, 7.063, 5.414], [1.873, 1.411, 7.233], [3.51, 3.495, 12.266], [2.566, 4.717, 12.726], [2.182, 6.0, 10.346], [1.326, 9.439, 7.502], [10.085, 7.507, 12.4], [9.849, 2.789, 9.836], [7.905, 9.722, 8.709], [6.656, 3.066, 14.858], [9.821, 8.393, 6.692], [0.621, 0.567, 11.42], [2.681, 2.133, 12.11], [4.308, 3.884, 6.622], [2.494, 9.75, 12.537], [6.139, 2.831, 9.926], [9.495, 9.501, 9.039], [7.973, 9.884, 5.498], [5.726, 4.216, 5.899], [7.394, 2.097, 5.766], [3.8, 10.243, 7.727], [5.133, 0.872, 14.397], [7.485, 3.846, 7.815], [9.428, 4.331, 9.641], [7.238, 3.66, 6.202], [0.405, 1.994, 6.982], [0.593, 2.98, 10.836], [9.501, 8.143, 13.711], [1.698, 5.361, 7.969], [4.963, 7.142, 12.873], [2.68, 9.256, 8.35], [4.08, 3.948, 10.828], [1.47, 9.692, 11.311], [6.65, 1.855, 12.39], [7.784, 0.582, 7.828], [1.443, 4.853, 6.438], [3.001, 4.612, 5.928], [7.377, 4.341, 11.746], [8.394, 4.509, 5.424], [8.338, 4.94, 8.673], [3.43, 1.327, 7.623], [1.965, 6.646, 8.908], [0.536, 7.417, 8.965], [7.493, 5.912, 11.279], [4.382, 4.26, 8.226], [8.565, 2.136, 10.615], [0.031, 8.687, 8.095], [7.431, 8.528, 7.671], [2.33, 9.584, 9.913], [3.527, 7.11, 12.091], [6.212, 6.8, 11.806], [0.649, 3.451, 6.346], [0.347, 5.81, 5.635], [6.982, 9.58, 9.971], [4.195, 2.248, 6.535], [9.213, 5.822, 5.95], [9.158, 5.789, 7.577], [7.19, 2.808, 11.166], [9.852, 1.128, 6.102], [8.892, 6.615, 11.66], [1.058, 1.993, 12.034], [8.248, 0.815, 6.274], [3.086, 7.684, 8.289], [8.273, 8.459, 6.255], [10.147, 2.132, 8.378], [2.263, 6.115, 11.942], [4.628, 3.234, 9.493], [3.798, 1.894, 9.095], [5.844, 2.191, 13.791], [0.334, 8.548, 11.39], [7.358, 5.867, 9.623], [9.245, 1.012, 21.31], [5.322, 9.849, 22.011], [8.371, 6.514, 18.259], [4.048, 2.706, 23.209], [5.521, 6.17, 21.698], [0.818, 1.915, 19.621], [0.246, 6.169, 19.478], [4.345, 4.404, 18.64], [1.172, 4.026, 15.92], [3.052, 9.943, 19.256], [8.348, 8.922, 17.594], [2.941, 7.732, 22.955], [4.66, 3.299, 13.39], [1.153, 4.382, 21.516], [5.415, 2.636, 21.668], [7.875, 0.97, 22.847], [0.483, 6.379, 21.498], [2.274, 8.33, 14.918], [4.677, 5.725, 16.957], [2.817, 1.367, 19.489], [2.701, 4.385, 22.818], [3.502, 9.687, 23.404], [9.068, 3.87, 21.027], [7.411, 6.564, 20.726], [0.082, 2.581, 21.775], [6.92, 10.089, 18.398], [6.12, 8.118, 22.5], [6.97, 5.957, 23.196], [3.907, 4.29, 21.173], [6.435, 4.355, 21.292], [2.416, 4.451, 18.566], [8.835, 9.491, 22.809], [1.246, 8.327, 22.046], [0.687, 4.94, 17.779], [9.525, 3.957, 18.206], [10.341, 0.875, 18.118], [8.231, 4.917, 19.468], [8.096, 7.591, 22.37], [2.498, 1.528, 17.551], [9.244, 2.64, 23.328], [5.656, 8.408, 17.752], [1.57, 2.715, 23.381], [1.671, 6.141, 23.26], [1.225, 0.724, 21.84], [5.864, 0.782, 17.297], [6.404, 6.57, 17.647], [7.0, 5.869, 15.859], [4.995, 6.293, 19.462], [10.332, 9.82, 21.247], [3.974, 7.76, 21.297], [6.612, 4.495, 18.438], [3.551, 9.78, 14.192], [6.258, 0.027, 23.586], [5.464, 4.743, 15.368], [9.536, 7.934, 20.827], [10.481, 9.714, 19.32], [10.365, 1.466, 16.159], [4.194, 8.281, 19.214], [4.162, 1.379, 16.449], [0.266, 6.731, 16.867], [8.007, 4.283, 22.694], [8.437, 1.001, 18.431], [6.538, 0.908, 21.282], [2.741, 7.59, 17.959], [5.805, 9.413, 20.012], [6.768, 2.722, 23.177], [9.4, 6.016, 22.706], [3.924, 0.91, 21.333], [4.126, 5.998, 23.218], [9.914, 7.908, 18.346], [2.8, 1.106, 22.979], [4.526, 2.505, 19.413], [0.58, 9.491, 17.038], [2.229, 8.758, 16.713], [6.91, 9.73, 12.14], [1.119, 2.34, 15.231], [3.693, 9.828, 16.281], [8.918, 6.836, 15.408], [7.544, 2.661, 17.077], [0.867, 6.48, 12.685], [2.61, 1.266, 14.884], [5.824, 7.738, 9.226], [4.545, 3.328, 16.623], [10.276, 9.837, 14.902], [5.107, 8.659, 13.418], [1.634, 6.096, 14.893], [4.856, 6.0, 13.973]]}, "structure_after_r2SCAN": {"cell_angstrom": [10.5, 10.5, 29.0], "elements": "O O O Si O O O Si Si Si O O O O Si O O O O O O O O O O Si Si O O O Si Si O Si O O Si O O O Si Si Si O Si O O Si O O O O O O O O Si O Si O O Si Si O Si O Si Si O Si O O O Hf O O Hf O O Hf O O O Hf O O Hf Hf Hf O O Hf Hf O O O Hf Hf O O O O O O O Hf O Hf Hf Hf O O O O O O O Hf O O Hf O O Hf O Hf O O O Hf Hf O Hf O O O O O O O O Hf Hf O O Ti Na Ti O Na Na O O Na O Na O Na O", "tags": "100111011010110110000010100110101110001000001010011100100010110000110111221221111112122221112211212222122111121212221111221121111111212112222121111111111111111", "positions_angstrom": [[0.676, 2.232, 13.504], [8.244, 7.063, 5.414], [1.873, 1.411, 7.233], [3.667, 3.394, 12.262], [2.706, 4.603, 12.726], [2.264, 6.019, 10.345], [1.326, 9.439, 7.502], [10.245, 7.385, 12.448], [9.897, 2.772, 9.842], [7.905, 9.722, 8.709], [6.998, 2.876, 14.667], [9.821, 8.393, 6.692], [0.73, 0.489, 11.461], [2.819, 2.057, 12.009], [4.308, 3.884, 6.622], [2.63, 9.594, 12.528], [6.197, 2.763, 9.831], [9.495, 9.501, 9.039], [7.973, 9.884, 5.498], [5.726, 4.216, 5.899], [7.394, 2.097, 5.766], [3.8, 10.243, 7.727], [5.432, 0.686, 14.346], [7.485, 3.846, 7.815], [9.447, 4.304, 9.62], [7.238, 3.66, 6.202], [0.405, 1.994, 6.982], [0.643, 2.918, 10.847], [9.697, 8.005, 13.78], [1.698, 5.361, 7.969], [5.175, 6.964, 12.96], [2.68, 9.256, 8.35], [4.225, 3.924, 10.838], [1.558, 9.606, 11.349], [6.703, 1.7, 12.243], [7.784, 0.582, 7.828], [1.443, 4.853, 6.438], [3.001, 4.612, 5.928], [7.478, 4.208, 11.693], [8.394, 4.509, 5.424], [8.338, 4.94, 8.673], [3.43, 1.327, 7.623], [1.965, 6.646, 8.908], [0.536, 7.417, 8.965], [7.653, 5.794, 11.317], [4.382, 4.26, 8.226], [8.631, 2.048, 10.556], [0.031, 8.687, 8.095], [7.431, 8.528, 7.671], [2.359, 9.562, 9.912], [3.763, 6.903, 12.132], [6.402, 6.662, 11.883], [0.649, 3.451, 6.346], [0.347, 5.81, 5.635], [6.996, 9.582, 9.98], [4.195, 2.248, 6.535], [9.213, 5.822, 5.95], [9.158, 5.789, 7.577], [7.246, 2.7, 11.076], [9.852, 1.128, 6.102], [9.067, 6.462, 11.704], [1.19, 1.927, 12.018], [8.248, 0.815, 6.274], [3.086, 7.684, 8.289], [8.273, 8.459, 6.255], [10.147, 2.132, 8.378], [2.428, 6.018, 11.946], [4.678, 3.209, 9.472], [3.798, 1.894, 9.095], [6.035, 2.036, 13.707], [0.424, 8.456, 11.415], [7.427, 5.864, 9.663], [9.975, 0.613, 21.326], [6.052, 9.449, 22.027], [9.06, 6.044, 18.282], [4.778, 2.307, 23.225], [6.251, 5.77, 21.714], [1.466, 1.554, 19.689], [0.972, 5.813, 19.487], [5.012, 4.019, 18.711], [1.751, 3.741, 15.924], [3.675, 9.536, 19.373], [8.881, 8.424, 17.627], [3.671, 7.332, 22.971], [4.81, 3.125, 13.376], [1.883, 3.983, 21.532], [6.145, 2.236, 21.684], [8.605, 0.57, 22.863], [1.213, 5.979, 21.514], [2.629, 8.063, 14.867], [5.294, 5.396, 17.075], [3.471, 0.964, 19.564], [3.431, 3.986, 22.834], [4.232, 9.287, 23.42], [9.793, 3.472, 21.044], [8.152, 6.145, 20.741], [0.812, 2.181, 21.791], [7.486, 9.698, 18.338], [6.85, 7.718, 22.516], [7.7, 5.557, 23.212], [4.637, 3.89, 21.189], [7.165, 3.955, 21.308], [3.084, 4.071, 18.565], [9.565, 9.091, 22.825], [1.976, 7.927, 22.062], [1.354, 4.61, 17.818], [10.244, 3.539, 18.248], [10.953, 0.586, 18.167], [8.88, 4.459, 19.484], [8.826, 7.191, 22.386], [3.098, 1.1, 17.643], [9.974, 2.24, 23.344], [6.208, 8.026, 17.724], [2.3, 2.316, 23.397], [2.401, 5.741, 23.276], [1.955, 0.324, 21.856], [6.416, 0.38, 17.206], [7.079, 6.224, 17.696], [7.528, 5.568, 15.842], [5.712, 5.925, 19.497], [11.062, 9.42, 21.263], [4.704, 7.36, 21.313], [7.261, 4.082, 18.429], [3.762, 9.59, 14.165], [6.988, -0.373, 23.602], [5.916, 4.54, 15.401], [10.262, 7.539, 20.827], [11.041, 9.387, 19.332], [10.837, 1.211, 16.207], [4.805, 7.883, 19.22], [4.695, 1.05, 16.461], [0.91, 6.442, 16.902], [8.737, 3.883, 22.71], [9.019, 0.585, 18.376], [7.268, 0.508, 21.298], [3.336, 7.271, 17.954], [6.449, 9.041, 19.983], [7.498, 2.322, 23.193], [10.13, 5.616, 22.722], [4.654, 0.51, 21.349], [4.856, 5.598, 23.234], [10.524, 7.534, 18.424], [3.53, 0.706, 22.995], [5.177, 2.091, 19.401], [1.119, 9.214, 17.078], [2.713, 8.401, 16.701], [6.99, 9.707, 12.18], [1.505, 2.105, 15.195], [4.118, 9.521, 16.211], [9.454, 6.607, 15.518], [8.095, 2.27, 16.972], [1.054, 6.394, 12.712], [2.949, 0.999, 14.899], [5.872, 7.712, 9.413], [5.112, 2.994, 16.61], [10.563, 9.585, 15.077], [5.326, 8.507, 13.405], [2.116, 5.798, 14.88], [5.126, 5.846, 14.096]]}, "run_times": ["melt and quench of 2 cells with the learned potential PET-MAD, 64 runs (159 atoms): 2,550 to 6,234 s each on 4 vCPUs (AMD EPYC, Intel Xeon).", "r²SCAN relaxation, 128 runs (159 atoms): 99 to 938 s each on 16 vCPUs (AMD EPYC, Intel Xeon).", "HSE06 single point, 4 runs (159 atoms): 542 to 815 s each on 16 vCPUs (AMD EPYC, Intel Xeon)."]}